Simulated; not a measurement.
{"formula": "Am2O2Se", "space_group": "P-3m1", "property": "orbital make-up of the electronic states", "method": {"name": "r²SCAN, with Löwdin's projections of the states", "program": "our DFT code", "known_error": "In our tests on 61 crystals, our DFT code and VASP agreed within 0.05 eV on a centre and 1 point on a share nine times in ten, but another choice of orbitals often changes a share by 10 to 60% of itself, and typically moves a centre by 0.1 eV, or by 0.3 for an early metal's d and 0.7 for a metal's p."}, "notes": ["Our DFT code projects the states on free atoms' orbitals, made orthogonal by Löwdin's method, and our own script averages over energy, so counts and shares are approximate.", "A shell's centre is the mean energy of the middle 80% of its filled states, over all its element's atoms, and its marks are the means around their 10% and 90% points. Its count includes its share of the bonds, so a formally empty shell has one too.", "What a shell has below the lowest energy that is counted, as in the 2s bands of N, O and F, is left out, so its count can be short.", "Energies are from the Fermi level, and states are counted down to −12 eV. A shell may have gaps between its marks, so its centre is a mean and needn't be a level. Weight in a distant band can pull a mark far out, and the centre too.", "In reality the 5f states of Am are much changed by spin–orbit coupling and by correlation, which are left out, so their figures are only a rough guide.", "Densities of states are of both spins, and are converged to about 5%, except beside narrow peaks and in dips. Those at the Fermi level are averaged over about 0.1 eV, so beside a steep edge they take in its tail.", "The rest of the states lies in shells that aren't named, such as most elements' outer s, or in no orbital, as between the atoms. Most metals' empty p shells aren't projected on, so their neighbours' counts and shares take in part of that weight.", "The d shell of Am is wide enough to take in part of the neighbours' states, so its weight in the filled states and at the Fermi level can be too high.", "These states are calculated without spin–orbit coupling, which would split Se 4p.", "The remaining notes are on the crystal's structure and ground state.", "Nearly all the compounds of Am from which the hull is built are copies of like elements' compounds, so a missing competing phase is likelier than usual.", "A partly filled 5f shell has several states in r²SCAN, and a calculation can end in one that is up to 0.1 eV per atom above the lowest, with another gap and another ranking of the magnetic orders. In our tests against measurement, r²SCAN bound trivalent americium too weakly, by about 0.8 eV for each Am atom, and tetravalent by 0.4. So it can make americium divalent where it really isn't.", "The ground state's moments on americium are the spins alone, without the orbital moments that spin–orbit coupling brings. In trivalent americium, the usual kind, the orbital moment cancels the spin, so americium may really have no moment.", "r²SCAN can give a metal moments that are too large, or that the real one lacks, and can choose the wrong order."], "caution": "The crystal's structure or ground state is in some doubt; see the notes after the results.", "structure": {"cell": {"a": 3.947, "c": 6.961}, "sites": [["Am", "2d", "1/3", "2/3", 0.2878], ["O", "2d", "1/3", "2/3", 0.623], ["Se", "1a", 0, 0, 0]], "relaxed_in": "r²SCAN", "starting_structure": "a guess, made by putting other elements into another crystal's structure, with its cell estimated from like compounds, by learned potentials and a fit to DFT's volumes"}, "values": {"filled_shells": {"Am 6d": {"electrons_per_atom": 1.3, "centre_eV": -3.92, "lower_mark_eV": -5.1, "upper_mark_eV": -1.7}, "Am 5f": {"electrons_per_atom": 6.3, "centre_eV": -0.95, "lower_mark_eV": -2.4, "upper_mark_eV": -0.4}, "O 2p": {"electrons_per_atom": 4.7, "centre_eV": -4.12, "lower_mark_eV": -5.0, "upper_mark_eV": -2.6}, "Se 4p": {"electrons_per_atom": 4.4, "centre_eV": -2.67, "lower_mark_eV": -4.2, "upper_mark_eV": -1.4}}, "states_at_the_fermi_level_per_eV_per_atom": 0.56, "mean_states_per_eV_per_atom_in_ranges_from_the_fermi_level": {"−1.5 to 0 eV": 1.61, "−0.3 to 0 eV": 0.61, "0 to 0.3 eV": 0.74, "0 to 1.5 eV": 0.27}, "shares_at_the_fermi_level_percent": {"Am 5f": 77, "O 2p": 8, "Se 4p": 8, "Am 6d": 5, "the rest": 2}, "states_at_the_fermi_level_per_eV_per_atom_of_its_element": {"Am 6d": 0.069, "Am 5f": 1.07, "O 2p": 0.12, "Se 4p": 0.21}}, "ground_state": {"method": "r²SCAN", "program": "our DFT code", "energy_above_hull_meV_per_atom": 0, "magnetic_order": "ferromagnetic"}, "notes_on_the_results": {"notes": ["Within 1.5 eV of the Fermi level the density of states, per eV and atom and averaged over about 0.1 eV, is highest (2.79) at −0.80 eV. It stays above half of that from −1.23 to −0.28 eV. Unaveraged, it is under 0.002, as in a gap or a very light band, from about +0.57 to +1.52 eV.", "The remaining notes are on the crystal's structure and ground state.", "One compound that might be among its lowest competing phases, Am₁₀OSe₁₄ (structure by analogy, space group I4_1/acd, with 100 atoms in its primitive cell), went uncalculated, so the energy above the hull may be too low.", "r²SCAN puts the filled 5f levels of americium too high and the empty ones too low, which can close a gap, and then makes its magnetic order unreliable. Such salts are usually insulators, so the real crystal may well have a gap.", "Spin–orbit coupling takes the ground state's density of states at the Fermi level from 0.56 to 1.09 per eV per atom. So large a change may come from a sharp peak, and is then unreliable."]}, "run_times": {"this_property": ["Our DFT code, r²SCAN single point with density of states (5 atoms, 500 k-points, 3,610-point k-mesh for the density of states, spin-polarised): 18 s on 16 vCPUs (Intel Xeon)."]}}